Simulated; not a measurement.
{"subject": "A step of wet etching: the Ga–Sb bond of GaCl₂(H₂O)–SbH₂, attacked in water by H₃PO₄, with 3 further water molecules", "context": "The cluster is a free molecule that stands for one site of GaSb, with no lattice to hold it. A metal starts with at most four neighbours here, fewer than it has in many solids, and so may react far more easily than its film. Its levels include its uptake of water, which is taken to be fast, so they aren't like for like with a nonmetal's. It can take up only the case's own few waters, which it shares with any second metal, so it may still have too few. The etchant is met in hot phosphoric acid. Clusters and etchants are crossed systematically, so this needn't be a workable etch, and one step's rate isn't a film's etch rate.", "cluster_smiles": "[OH2]->[Ga:1]([Cl])([Cl])[SbH2:2]", "etchant_smiles": "[OH:3]P(O)(O)=O", "numbered_atoms": "1 is the centre, 2 leaves it, and 3 or an atom like it attacks. Protons on N, O, S and halogens are free to move, so the names are of the starting forms.", "total_charge": 0, "method": {"search": "A learned potential (OrbMol-v2), with a correction for the solvent that we fitted to DFT, searched at random for the complexes, intermediates and saddles, with protons passing directly or by way of the other molecules. It kept only paths on which the named etchant breaks the named bond, though a water may bind the centre too, and which leave the cluster's other bonds whole. So an attack by another of the molecules, on another bond or on a capping group may be faster. Most of that search ran on a quicker network that we taught to copy the potential, which then refined the lowest. A second search tried more of the waters on each metal, and other ways of sharing them and their protons, at the minima and saddles of the likelier paths, and a third did so again at those that then seemed to decide the barrier. DFT converged those that seemed clearly lower, and ωB97M-V chose among them. B3LYP-D4 binds each of a metal's ligands about 10 kJ/mol more weakly than ωB97M-V. That, and its liking for H₃O⁺, were then allowed for in choosing those forms, the paths and the side wells. All structures are closed shells, so no path by way of radicals, or of the solid's own electrons and holes, was searched.", "structures_and_vibrations": "B3LYP-D4 in PySCF, in a C-PCM continuum of water with SMD's radii (but at least 2 Å for metals), then converged the lowest candidates, followed each saddle downhill to both its ends by relaxations in short steps, and gave the vibrations, by differences of its forces. Its basis is def2-SVP on H to F, and def2-TZVP on heavier atoms without the main groups' f functions, with diffuse functions on N, chalcogens and halogens. Every structure, vibration and energy here is from DFT or beyond. ", "energies": "Final energies are single points by PySCF, in the def2-TZVPD basis with density fitting, in SMD's continuum of water at 25 °C, with SMD18's radii for Br and I and at least 2 Å for each metal. Elements past Kr have def2's scalar-relativistic core potentials, and there is no other relativity, no spin–orbit coupling and no counterpoise correction. The second continuum is C-PCM, with 1.2 times the van der Waals radii (1.32 Å for H, and at least 2.4 Å for metals) and no surface tensions. The values in a vacuum are on the same structures. There most ions with two or more negative charges don't bind their last electrons, which only the basis holds in. CCSD(T) is a composite estimate of its basis limit in a vacuum, with ωB97M-V's solvation energy added: Hartree–Fock in quadruple zeta, MP2's correlation extrapolated from triple and quadruple zeta (both by PySCF), and Psi4's DLPNO-CCSD(T) less its local MP2 in triple zeta, with its normal cut-offs, but for a tight one on pairs and looser ones on triples. The bases are jun-cc-pV(n+d)Z for H, B to F and Al to Cl, cc-pwCVnZ for the d block, and aug-cc-pwCVnZ less its highest diffuse shell for the heavier p block, with core potentials from Cu on. The d block's outer cores and the heavier p block's d shells are correlated, and other cores are frozen. On 14 small reactions of ours, the local approximation was 0.014 eV (0.6% of their mean size) from canonical CCSD(T) on average, and at most 0.04 eV (3%), and bound every complex a little too weakly.", "charges_and_bond_orders": "Charges, Wiberg's bond orders (both in intrinsic atomic orbitals) and frontier levels are ωB97M-V's in SMD. Atoms are numbered by their lines in that point's own structure, and angles are in degrees.", "free_energies": "A free energy adds to each method's energy the zero-point and thermal terms of a rigid rotor and harmonic oscillator, with Grimme's free-rotor entropy for soft modes, at 1 mol/L. Each state is the lowest arrangement that was found for it, with no symmetry number or entropy of conformers, so values are for one bond. Changes of conformer and of hydrogen bonds, the moves of protons away from an intermediate's centre or within the reactants' and products' complexes, and a metal's uptake of water are all taken to be fast.", "barriers_and_rates": "The barrier is the largest rise in free energy along the path, from the separate reactants, their complex, or any intermediate that is reached before that rise's top. B3LYP-D4, with estimated thermal terms, judges which minima off the path are so reached. But where such a minimum seemed deep enough to raise the barrier, and its way in lay within about 30 kJ/mol of that top, ωB97M-V at 25 °C settles it for all methods. Every method's barrier is along the path that is lowest by ωB97M-V, which needn't be its own lowest. Rates are Eyring's, with no tunnelling or recrossing. The continuum is that of pure water at 25 °C at every temperature, which is a rough stand-in for a hot or concentrated bath, and its own entropy is counted in the energy. Bringing molecules together costs a gas's entropy here, so a barrier from the separate reactants probably grows too fast with temperature, by roughly 15 kJ/mol in 100 K, and these rates give no reliable activation energy."}, "known_errors": "These calculations missed their check against measurements, in every method. On 31 measured rates of molecules in water, ωB97M-V's barriers are 13 kJ/mol (17%) off on average, which is over a hundredfold in rate. It orders 49 of 53 clearly different pairs of molecules' rates rightly, but its differences are about as far off as the measured ones are large. Against 19 etch rates of Si, Ge and their compounds, each taken as one site's barrier, it's 27 kJ/mol (30%) off, and orders only 16 of 21 clear pairs rightly, so it doesn't predict selectivities. Its 22 activation energies are 30 kJ/mol (51%) too low on average. No molecule tested an oxidation, fluoride's attack on Si, or any bond of Si or Ge but Si–O, and nothing tested HfO₂, ZrO₂, a low-k film or any III–V compound but AlN. For metals, ωB97M-V's barriers are 15 kJ/mol (29%) too low on average for eight exchanges on dissolved Al and Ga. Against nine etch rates of metals' oxides they are 44 (54%) too low, and order only 8 of 14 clear pairs rightly. In our own tests, three new searches in place of the one, with an earlier and less thorough way of following them up, moved 102 barriers by 4 kJ/mol (6%) on average, 13 of them by over 10, and by at most 26. Converging and vibrating the structures again in a triple-zeta basis on every atom moved 21 smaller cases' barriers by 1.2 kJ/mol (1.4%) on average, and by at most 4. The forces leave out the grid's response. Adding it, on a finer grid, moved 34 structures' free energies by 0.3 kJ/mol on average (0.4% of a typical barrier), and by at most 3.", "separate_reactants": {"about": "The zero of every level is the cluster alone at 1 mol/L, and the etchant together with its waters at 1 mol/L, each in the continuum. Its metal has taken up no more water there, so the other levels include any that it then binds.", "cluster": {"centre": "Ga2", "centre's_charge": 0.66, "centre's_neighbours": [{"atoms": "Ga2–Sb5", "group": "SbH₂, which leaves", "length_ang": 2.623, "bond_order": 1.0, "charge": 0.21}, {"atoms": "Ga2–O1", "group": "OH₂", "length_ang": 2.065, "bond_order": 0.36, "charge": -0.68, "hydrogen_bonds_accepted": 0, "angle_from_the_leaving_atom": 108}, {"atoms": "Ga2–Cl3", "group": "Cl", "length_ang": 2.251, "bond_order": 0.79, "charge": -0.45, "hydrogen_bonds_accepted": 0, "angle_from_the_leaving_atom": 119}, {"atoms": "Ga2–Cl4", "group": "Cl", "length_ang": 2.245, "bond_order": 0.8, "charge": -0.45, "hydrogen_bonds_accepted": 0, "angle_from_the_leaving_atom": 121}], "highest_filled_eV": -8.748, "lowest_empty_eV": 0.422}, "etchant_with_its_waters": {"molecules": "H₃PO₄ + 3 H₂O", "highest_filled_eV": -11.023, "imaginary_modes_counted_as_real_per_cm": ["14i"]}}, "mechanism": "binding first: the metal takes a new group, beside its waters or in place of one, and the bond breaks afterwards", "lowest_path_found": [{"point": "the reactants' complex", "molecules": "GaSbH₄OCl₂ + H₃PO₄ + 3 H₂O", "free_energy_at_25_C_kJ_per_mol": {"ωB97M-V": 9.8, "PBE0-D3(BJ)": -0.3, "r²SCAN-D4": 1.8, "LC-ωPBE-D3(BJ)": 4.7, "ωB97M-V in C-PCM": 7.8}, "energy_without_thermal_terms_by_ωB97M-V_kJ_per_mol": -58.3, "centre": "Ga2", "centre's_charge": 0.66, "centre's_neighbours": [{"atoms": "Ga2–Sb5", "group": "SbH₂, which leaves", "length_ang": 2.624, "bond_order": 0.99, "charge": 0.18}, {"atoms": "Ga2–O1", "group": "OH₂", "length_ang": 2.0, "bond_order": 0.41, "charge": -0.71, "hydrogen_bonds_accepted": 0, "angle_from_the_leaving_atom": 112}, {"atoms": "Ga2–Cl3", "group": "Cl", "length_ang": 2.27, "bond_order": 0.76, "charge": -0.44, "hydrogen_bonds_accepted": 1, "angle_from_the_leaving_atom": 117}, {"atoms": "Ga2–Cl4", "group": "Cl", "length_ang": 2.253, "bond_order": 0.79, "charge": -0.45, "hydrogen_bonds_accepted": 0, "angle_from_the_leaving_atom": 121}]}, {"point": "saddle 1", "what": "Between the two ends of its descents, Ga2–O8 forms, Ga2–O1 breaks, H19 moves from O8 to O12 and H23 moves from O12 to O11.", "unstable_mode_per_cm": "621i", "that_mode_mostly_changes": ["O8–H19", "O12–H19"], "free_energy_at_25_C_kJ_per_mol": {"ωB97M-V": 34.0, "PBE0-D3(BJ)": 27.4, "r²SCAN-D4": 24.8, "LC-ωPBE-D3(BJ)": 30.7, "ωB97M-V in C-PCM": 35.6}, "energy_without_thermal_terms_by_ωB97M-V_kJ_per_mol": -18.2, "centre": "Ga2", "centre's_charge": 0.61, "centre's_neighbours": [{"atoms": "Ga2–Sb5", "group": "SbH₂, which leaves", "length_ang": 2.621, "bond_order": 1.0, "charge": 0.22}, {"atoms": "Ga2–O1", "group": "OH₂", "length_ang": 2.157, "bond_order": 0.31, "charge": -0.68, "hydrogen_bonds_accepted": 0, "angle_from_the_leaving_atom": 103}, {"atoms": "Ga2–Cl3", "group": "Cl", "length_ang": 2.263, "bond_order": 0.76, "charge": -0.43, "hydrogen_bonds_accepted": 1, "angle_from_the_leaving_atom": 125}, {"atoms": "Ga2–Cl4", "group": "Cl", "length_ang": 2.275, "bond_order": 0.74, "charge": -0.43, "hydrogen_bonds_accepted": 1, "angle_from_the_leaving_atom": 125}, {"atoms": "Ga2–O8", "group": "O(P)", "length_ang": 2.56, "bond_order": 0.16, "charge": -0.91, "hydrogen_bonds_accepted": 1, "angle_from_the_leaving_atom": 82}], "other_changing_bonds": [{"atoms": "O8–H19", "length_ang": 1.213, "bond_order": 0.4}, {"atoms": "O11–H23", "length_ang": 1.593, "bond_order": 0.16}, {"atoms": "O12–H19", "length_ang": 1.198, "bond_order": 0.42}]}, {"point": "intermediate 1", "what": "an intermediate with the bond whole, and a new group other than water on the metal", "molecules": "GaSbH₅PO₄Cl₂ + 4 H₂O", "free_energy_at_25_C_kJ_per_mol": {"ωB97M-V": -13.4, "PBE0-D3(BJ)": -25.8, "r²SCAN-D4": -23.8, "LC-ωPBE-D3(BJ)": -20.5, "ωB97M-V in C-PCM": -19.3}, "energy_without_thermal_terms_by_ωB97M-V_kJ_per_mol": -78.4, "centre": "Ga2", "centre's_charge": 0.64, "centre's_neighbours": [{"atoms": "Ga2–Sb5", "group": "SbH₂, which leaves", "length_ang": 2.623, "bond_order": 0.99, "charge": 0.19}, {"atoms": "Ga2–Cl3", "group": "Cl", "length_ang": 2.28, "bond_order": 0.74, "charge": -0.44, "hydrogen_bonds_accepted": 1, "angle_from_the_leaving_atom": 120}, {"atoms": "Ga2–Cl4", "group": "Cl", "length_ang": 2.277, "bond_order": 0.75, "charge": -0.44, "hydrogen_bonds_accepted": 1, "angle_from_the_leaving_atom": 116}, {"atoms": "Ga2–O10", "group": "O(P)", "length_ang": 1.937, "bond_order": 0.48, "charge": -0.95, "hydrogen_bonds_accepted": 0, "angle_from_the_leaving_atom": 115}]}, {"point": "saddle 2", "what": "Between the two ends of its descents, H15 moves from O1 to Sb5 and H24 moves from O6 to O1.", "unstable_mode_per_cm": "714i", "that_mode_mostly_changes": ["O1–H15", "Sb5–H15"], "free_energy_at_25_C_kJ_per_mol": {"ωB97M-V": 71.0, "PBE0-D3(BJ)": 57.1, "r²SCAN-D4": 55.1, "LC-ωPBE-D3(BJ)": 51.1, "ωB97M-V in C-PCM": 84.6}, "energy_without_thermal_terms_by_ωB97M-V_kJ_per_mol": 11.9, "centre": "Ga2", "centre's_charge": 0.72, "centre's_neighbours": [{"atoms": "Ga2–Sb5", "group": "SbH₃, which leaves", "length_ang": 2.62, "bond_order": 0.88, "charge": 0.53}, {"atoms": "Ga2–Cl3", "group": "Cl", "length_ang": 2.223, "bond_order": 0.82, "charge": -0.42, "hydrogen_bonds_accepted": 0, "angle_from_the_leaving_atom": 115}, {"atoms": "Ga2–Cl4", "group": "Cl", "length_ang": 2.245, "bond_order": 0.78, "charge": -0.42, "hydrogen_bonds_accepted": 1, "angle_from_the_leaving_atom": 114}, {"atoms": "Ga2–O8", "group": "O(P)", "length_ang": 1.909, "bond_order": 0.51, "charge": -0.96, "hydrogen_bonds_accepted": 1, "angle_from_the_leaving_atom": 110}], "other_changing_bonds": [{"atoms": "O1–H15", "length_ang": 1.457, "bond_order": 0.23}, {"atoms": "Sb5–H15", "length_ang": 1.815, "bond_order": 0.72}]}, {"point": "intermediate 2", "what": "an intermediate with the bond whole, and a new group other than water on the metal", "molecules": "GaSbH₅PO₄Cl₂ + 4 H₂O", "free_energy_at_25_C_kJ_per_mol": {"ωB97M-V": 29.7, "PBE0-D3(BJ)": 25.4, "r²SCAN-D4": 26.2, "LC-ωPBE-D3(BJ)": 6.0, "ωB97M-V in C-PCM": 46.7}, "energy_without_thermal_terms_by_ωB97M-V_kJ_per_mol": -28.1, "centre": "Ga2", "centre's_charge": 0.77, "centre's_neighbours": [{"atoms": "Ga2–Sb5", "group": "SbH₃, which leaves", "length_ang": 2.644, "bond_order": 0.79, "charge": 0.75}, {"atoms": "Ga2–Cl3", "group": "Cl", "length_ang": 2.209, "bond_order": 0.84, "charge": -0.41, "hydrogen_bonds_accepted": 0, "angle_from_the_leaving_atom": 112}, {"atoms": "Ga2–Cl4", "group": "Cl", "length_ang": 2.22, "bond_order": 0.81, "charge": -0.41, "hydrogen_bonds_accepted": 0, "angle_from_the_leaving_atom": 111}, {"atoms": "Ga2–O10", "group": "O(P)", "length_ang": 1.872, "bond_order": 0.56, "charge": -0.97, "hydrogen_bonds_accepted": 0, "angle_from_the_leaving_atom": 109}]}, {"point": "saddle 3", "what": "Between the two ends of its descents, Ga2–O11 forms and Ga2–Sb5 breaks.", "unstable_mode_per_cm": "64i", "that_mode_mostly_changes": ["Ga2–O11"], "free_energy_at_25_C_kJ_per_mol": {"ωB97M-V": 48.9, "PBE0-D3(BJ)": 52.2, "r²SCAN-D4": 49.1, "LC-ωPBE-D3(BJ)": 33.7, "ωB97M-V in C-PCM": 54.3}, "energy_without_thermal_terms_by_ωB97M-V_kJ_per_mol": -10.2, "centre": "Ga2", "centre's_charge": 0.78, "centre's_neighbours": [{"atoms": "Ga2–Sb5", "group": "SbH₃, which leaves", "length_ang": 2.71, "bond_order": 0.72, "charge": 0.7}, {"atoms": "Ga2–Cl3", "group": "Cl", "length_ang": 2.202, "bond_order": 0.84, "charge": -0.4, "hydrogen_bonds_accepted": 0, "angle_from_the_leaving_atom": 105}, {"atoms": "Ga2–Cl4", "group": "Cl", "length_ang": 2.21, "bond_order": 0.83, "charge": -0.41, "hydrogen_bonds_accepted": 0, "angle_from_the_leaving_atom": 103}, {"atoms": "Ga2–O8", "group": "O(P)", "length_ang": 1.864, "bond_order": 0.56, "charge": -0.97, "hydrogen_bonds_accepted": 0, "angle_from_the_leaving_atom": 101}, {"atoms": "Ga2–O11", "group": "OH₂", "length_ang": 2.861, "bond_order": 0.09, "charge": -0.72, "hydrogen_bonds_accepted": 1, "angle_from_the_leaving_atom": 174}], "other_imaginary_modes_counted_as_real_per_cm": ["12i"]}, {"point": "the products' complex", "molecules": "GaH₄PO₅Cl₂ + SbH₃ + 3 H₂O", "free_energy_at_25_C_kJ_per_mol": {"ωB97M-V": 5.0, "PBE0-D3(BJ)": 8.2, "r²SCAN-D4": 0.4, "LC-ωPBE-D3(BJ)": -4.6, "ωB97M-V in C-PCM": 1.7}, "energy_without_thermal_terms_by_ωB97M-V_kJ_per_mol": -51.8, "centre": "Ga2", "centre's_charge": 1.08, "centre's_neighbours": [{"atoms": "Ga2–Sb5", "group": "SbH₃, which leaves", "length_ang": 4.57, "bond_order": 0, "charge": 0.34}, {"atoms": "Ga2–O1", "group": "OH₂", "length_ang": 1.914, "bond_order": 0.48, "charge": -0.72, "hydrogen_bonds_accepted": 0}, {"atoms": "Ga2–Cl3", "group": "Cl", "length_ang": 2.182, "bond_order": 0.88, "charge": -0.39, "hydrogen_bonds_accepted": 0}, {"atoms": "Ga2–Cl4", "group": "Cl", "length_ang": 2.189, "bond_order": 0.87, "charge": -0.4, "hydrogen_bonds_accepted": 0}, {"atoms": "Ga2–O10", "group": "O(P)", "length_ang": 1.859, "bond_order": 0.55, "charge": -0.97, "hydrogen_bonds_accepted": 0}]}], "barrier": {"at_25_C_kJ_per_mol": {"ωB97M-V": 84.4, "PBE0-D3(BJ)": 82.9, "r²SCAN-D4": 78.9, "LC-ωPBE-D3(BJ)": 71.6, "ωB97M-V in C-PCM": 103.9}, "range_over_the_methods_kJ_per_mol": 32.3, "that_range_as_percent_of_ωB97M-V's_barrier": 38, "by_ωB97M-V_it_runs": "from intermediate 1 to saddle 2", "its_parts_by_ωB97M-V_kJ_per_mol": {"energy_in_a_vacuum": 117.1, "the_continuum": -26.9, "zero_point_energy": -8.2, "thermal_enthalpy": -2.0, "minus_T_times_entropy": 4.4}, "the_same_rise_by_the_structures'_B3LYP-D4_kJ_per_mol": 78.9}, "rates": [{"celsius": 25, "barrier_by_ωB97M-V_kJ_per_mol": 84.4, "log10_of_the_rate_per_second_with_1_mol_per_L_of_etchant": {"ωB97M-V": -2.0, "PBE0-D3(BJ)": -1.7, "r²SCAN-D4": -1.0, "LC-ωPBE-D3(BJ)": 0.3, "ωB97M-V in C-PCM": -5.4}}, {"celsius": 80, "barrier_by_ωB97M-V_kJ_per_mol": 85.0, "log10_of_the_rate_per_second_with_1_mol_per_L_of_etchant": {"ωB97M-V": 0.3, "PBE0-D3(BJ)": 0.5, "r²SCAN-D4": 1.1, "LC-ωPBE-D3(BJ)": 2.2, "ωB97M-V in C-PCM": -2.6}}, {"celsius": 160, "barrier_by_ωB97M-V_kJ_per_mol": 100.9, "log10_of_the_rate_per_second_with_1_mol_per_L_of_etchant": {"ωB97M-V": 0.8, "PBE0-D3(BJ)": 2.5, "r²SCAN-D4": 2.7, "LC-ωPBE-D3(BJ)": 3.2, "ωB97M-V in C-PCM": -0.8}}], "net_reaction": {"about": "That bond's reaction with the neutral reagent, between separate molecules in the continuum with no explicit water, each at 1 mol/L but for water, which is pure. Against eight measured equilibria, ωB97M-V's net reactions are 28 kJ/mol (109%) too favourable for the four in which HF replaces a borate's OH, and 6 (47%) off on average for the rest.", "smiles": "O=P(O)(O)O + [OH2]->[Ga]([Cl])([Cl])[SbH2] >> O=P(O)(O)[O][Ga](<-[OH2])([Cl])[Cl] + [SbH3]", "free_energy_at_25_C_kJ_per_mol": {"ωB97M-V": -20.2, "PBE0-D3(BJ)": -11.8, "r²SCAN-D4": -22.8, "LC-ωPBE-D3(BJ)": -25.8, "CCSD(T)": -17.2, "ωB97M-V in C-PCM": -25.6}, "energy_without_thermal_terms_by_ωB97M-V_kJ_per_mol": -21.8}, "other_saddles_or_held_points": {"about": "These are the structures' own B3LYP-D4 energies, with no thermal terms, above the reactants' complex. None is on the paths above.", "list": [{"between": ["intermediate 2", "an intermediate with the bond whole, and no new group other than water on the metal"], "is_a_saddle": true, "energy_kJ_per_mol": 70.0, "changing_bonds_ang": ["Ga–O 2.56"]}, {"between": ["intermediate 2", "an intermediate with the bond whole, and a new group other than water on the metal"], "is_a_saddle": true, "energy_kJ_per_mol": 71.2, "changing_bonds_ang": ["Ga–O 2.33"]}, {"between": ["the reactants' complex", "an intermediate with the bond whole, and no new group other than water on the metal"], "is_a_saddle": true, "energy_kJ_per_mol": 83.7, "changing_bonds_ang": ["Sb–H 1.79", "O–H 1.48"]}, {"between": ["the reactants' complex", "the products' complex"], "is_a_saddle": true, "energy_kJ_per_mol": 106.4, "changing_bonds_ang": ["Ga–O 2.04", "Sb–H 1.86", "O–H 1.40"]}, {"between": ["the products' complex", "intermediate 1"], "is_a_saddle": true, "energy_kJ_per_mol": 123.0, "changing_bonds_ang": ["Sb–H 1.85", "O–H 1.41"]}]}, "starts_in_the_search": 26842, "series": ["GaCl₂(H₂O) bound to an element of group V, in which what changes is the group that leaves", "GaCl₂(H₂O)–SbH₂ with each etchant"], "structures_ang": {"the separate cluster": ["O -0.342 0.599 1.341", "Ga -0.370 -0.819 -0.159", "Cl 0.572 -2.568 0.899", "Cl -2.586 -1.185 -0.148", "Sb 0.808 0.188 -2.275", "H 0.518 1.045 1.445", "H -0.618 0.324 2.235", "H -0.066 1.654 -2.063", "H 2.084 0.763 -1.275"], "the reactants' complex": ["O 0.206 1.904 -0.861", "Ga -1.710 1.451 -1.211", "Cl -1.566 0.909 -3.411", "Cl -2.550 3.541 -1.151", "Sb -2.610 -0.398 0.417", "O 3.176 -0.657 1.421", "P 1.720 -0.843 0.826", "O 1.430 -2.364 0.886", "O 0.700 -0.196 1.827", "O 1.702 -0.233 -0.536", "O -0.378 -3.251 -0.634", "O 0.445 -1.600 -2.601", "O 0.418 2.437 1.770", "H 0.296 2.282 0.054", "H 0.792 1.087 -0.828", "H -2.487 0.691 1.740", "H -4.231 0.093 0.109", "H 3.305 -0.968 2.334", "H 0.658 -2.736 0.283", "H 0.633 0.807 1.834", "H -1.229 -2.928 -0.292", "H -0.202 -2.697 -1.443", "H -0.209 -0.965 -2.946", "H 0.953 -1.083 -1.935", "H 1.134 2.974 2.145", "H -0.398 2.741 2.202"], "saddle 1": ["O -3.603 0.226 -2.143", "Ga -1.711 0.191 -1.109", "Cl -2.582 -1.164 0.481", "Cl -0.822 -1.152 -2.716", "Sb -1.151 2.732 -0.790", "O 2.026 -0.163 -1.776", "P 1.897 -0.487 -0.220", "O 0.469 -0.097 0.204", "O 2.024 -2.053 -0.079", "O 3.019 0.199 0.478", "O 2.543 1.439 2.833", "O 0.043 0.977 2.319", "O -0.189 -3.395 0.231", "H -3.572 0.790 -2.937", "H -4.330 0.589 -1.607", "H 0.231 2.561 -1.794", "H -2.125 3.174 -2.137", "H 1.252 -0.471 -2.298", "H 0.241 0.440 1.267", "H 1.156 -2.564 0.036", "H 2.823 0.971 2.003", "H 2.903 0.913 3.563", "H 0.976 1.222 2.641", "H -0.425 1.813 2.146", "H -0.926 -2.766 0.361", "H -0.164 -3.924 1.044"], "intermediate 1": ["O 1.868 -3.356 0.733", "Ga -1.175 -1.502 -0.414", "Cl -1.419 -3.418 0.798", "Cl -3.232 -0.530 -0.354", "Sb 0.007 -1.592 -2.754", "O 1.180 1.229 2.148", "P 1.146 0.068 1.124", "O 2.049 -1.020 1.762", "O 1.826 0.473 -0.215", "O -0.287 -0.388 0.899", "O -0.618 2.984 1.953", "O -1.810 2.396 -0.421", "O 0.532 2.003 -1.767", "H -0.349 2.166 -1.343", "H 0.914 -3.565 0.778", "H 1.273 -2.564 -2.115", "H -0.897 -2.990 -3.185", "H 1.290 1.096 -0.853", "H 2.005 -1.955 1.334", "H 2.055 -3.298 -0.220", "H -1.265 2.896 2.671", "H 0.430 1.953 2.073", "H -2.429 3.051 -0.779", "H -2.311 1.555 -0.389", "H 0.337 1.512 -2.581", "H -1.120 2.797 1.118"], "saddle 2": ["O -1.721 -1.849 -3.306", "Ga 1.621 -1.332 -0.008", "Cl 3.705 -1.079 -0.740", "Cl 1.680 -1.438 2.234", "Sb 0.255 -3.256 -1.146", "O -0.818 0.457 -2.368", "P -0.603 0.699 -0.915", "O 0.817 0.359 -0.382", "O -0.837 2.225 -0.600", "O -1.637 -0.148 -0.077", "O 2.213 2.256 1.198", "O -1.220 0.199 2.469", "O -0.330 2.769 1.928", "H -2.643 -1.969 -3.024", "H -0.909 -2.647 -2.397", "H -0.488 -4.127 0.090", "H 1.364 -4.390 -1.716", "H -0.928 1.139 2.439", "H -1.520 -0.063 0.931", "H -0.701 2.497 0.362", "H 2.620 2.955 0.664", "H 1.825 1.632 0.548", "H -0.403 -0.306 2.634", "H -1.448 -0.943 -2.974", "H 0.657 2.736 1.827", "H -0.548 3.625 2.328"], "intermediate 2": ["O 2.002 -2.352 -1.738", "Ga -1.281 -1.179 1.725", "Cl -1.269 -3.092 2.829", "Cl -2.517 0.319 2.800", "Sb -2.078 -1.469 -0.779", "O 2.054 1.361 1.341", "P 1.303 0.177 0.638", "O 2.500 -0.734 0.203", "O 0.431 0.603 -0.509", "O 0.488 -0.565 1.732", "O 0.435 3.243 2.064", "O 0.794 -0.294 -3.044", "O -1.461 2.446 0.263", "H 1.432 0.275 -3.499", "H 1.553 -1.703 -2.341", "H -3.487 -2.371 -0.933", "H -2.422 -0.055 -1.606", "H -0.855 1.750 -0.089", "H 2.294 -1.419 -0.530", "H 1.317 -3.000 -1.509", "H 0.098 3.107 2.963", "H 1.441 2.110 1.673", "H 0.655 0.126 -2.159", "H -0.987 -2.283 -1.754", "H -2.109 1.956 0.794", "H -0.330 3.041 1.463"], "saddle 3": ["O -0.605 -1.968 -1.789", "Ga -1.019 0.647 1.719", "Cl 0.110 0.004 3.497", "Cl -3.008 -0.263 1.405", "Sb -1.588 3.256 2.177", "O -1.261 0.586 -1.913", "P -0.143 1.434 -1.176", "O 0.078 0.786 0.218", "O -0.519 2.867 -1.180", "O 1.216 1.212 -1.948", "O -0.277 -2.013 0.968", "O 2.418 -1.786 0.767", "O 2.036 -1.280 -1.842", "H -1.098 -0.406 -1.907", "H -0.953 -2.624 -2.412", "H -2.151 3.637 3.718", "H -2.771 3.946 1.201", "H 0.364 -1.891 -1.967", "H 2.684 -0.982 1.239", "H -0.741 -2.696 1.472", "H -0.314 4.341 2.006", "H -0.545 -2.136 0.031", "H 1.450 -1.887 0.957", "H 1.576 0.269 -1.934", "H 2.767 -1.573 -2.407", "H 2.297 -1.480 -0.900"], "the products' complex": ["O -1.031 -1.569 1.287", "Ga 0.600 -2.262 0.563", "Cl 0.103 -3.730 -0.972", "Cl 1.760 -3.046 2.246", "Sb -0.372 -0.285 -3.441", "O 1.869 0.763 1.679", "P 1.800 0.629 0.107", "O 0.915 1.632 -0.540", "O 3.292 0.895 -0.358", "O 1.482 -0.840 -0.246", "O -1.540 1.973 0.541", "O -2.535 -0.391 -0.409", "O -0.580 0.626 2.665", "H -0.881 -0.819 1.940", "H -1.663 -1.166 0.576", "H 0.106 1.290 -3.929", "H -0.613 -0.773 -5.072", "H 0.978 0.729 2.145", "H 1.247 -0.847 -3.451", "H 3.941 0.223 -0.086", "H -0.655 1.965 0.094", "H -1.889 2.873 0.455", "H -2.132 -0.493 -1.292", "H -2.307 0.534 -0.142", "H -1.056 1.256 2.064", "H -0.839 0.832 3.576"]}, "run_times": ["search by a learned potential (OrbMol-v2) plus a model of solvation, 3 runs (26 atoms): 697 to 720 s each on 32 vCPUs (AMD EPYC, Intel Xeon).", "convergence of saddles, with the descents to their ends, by B3LYP-D4 in C-PCM water, in PySCF, 17 runs (26 atoms): 180 to 1,979 s each on 16 vCPUs (AMD EPYC, Intel Xeon).", "relaxation of the lowest candidates by B3LYP-D4 in C-PCM water, in PySCF, 9 runs (26 atoms): 550 to 1,036 s each on 16 vCPUs (AMD EPYC, Intel Xeon).", "search by a learned potential (OrbMol-v2) plus a model of solvation, 5 runs (13 to 26 atoms): 119 to 2,127 s each on 16 vCPUs (AMD EPYC, Intel Xeon).", "vibrations by B3LYP-D4 in C-PCM water, in PySCF, 8 runs (26 atoms): 740 to 1,388 s each on 32 vCPUs (AMD EPYC).", "def2-TZVPD single points in PySCF, in four functionals in SMD water, and in ωB97M-V also in C-PCM and a vacuum, 14 runs (26 atoms): 630 to 997 s each on 8 vCPUs (AMD EPYC, Intel Xeon).", "search by a learned potential (OrbMol-v2) plus a model of solvation, 3 runs (4 to 9 atoms): 12 to 188 s each on 4 vCPUs (AMD EPYC).", "relaxation of the lowest candidates by B3LYP-D4 in C-PCM water, in PySCF, 5 runs (4 to 17 atoms): 12 to 276 s each on 4 vCPUs (AMD EPYC, Intel Xeon).", "vibrations by B3LYP-D4 in C-PCM water, in PySCF, 3 runs (4 to 9 atoms): 13 to 282 s each on 4 vCPUs (AMD EPYC).", "vibrations by B3LYP-D4 in C-PCM water, in PySCF, 3 runs (13 to 17 atoms): 212 to 265 s each on 16 vCPUs (AMD EPYC).", "def2-TZVPD single points in PySCF, in four functionals in SMD water, and in ωB97M-V also in C-PCM and a vacuum, 6 runs (4 to 17 atoms): 24 to 440 s each on 4 vCPUs (AMD EPYC, Intel Xeon).", "relaxation of the lowest candidates by B3LYP-D4 in C-PCM water, in PySCF (13 atoms): 165 s on 8 vCPUs (AMD EPYC)."]}